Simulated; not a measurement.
{"formula": "C10H20CaN2O8S2", "space_group": "P-1", "property": "refractive index and optical absorption", "method": {"name": "r²SCAN+rVV10 by independent particles, moved to HSE06's gap, without excitons, local fields, phonons or spin–orbit coupling", "program": "dft", "known_error": "In our tests on 54 crystals with direct gaps over 1.2 eV, it missed the refractive index measured below the gap by 3% on average, while Abbe numbers were about a quarter too high, and absorption near the edge was often only half the measured."}, "notes": ["Local fields would lower the index and the absorption most for light polarised perpendicular to its layers. In our tests on four layered semiconductors, that index less the one within the layers was 0.2 to 0.6 too high, so a large birefringence may be half the real one, and a small one many times too small or of the wrong sign.", "The onsets share the error of HSE06's gap. In our tests on 19 crystals other than halides to which it gave over 6 eV, HSE06 missed the measured gap, mostly an edge of absorption, by 0.65 eV on average, and was usually too narrow.", "Coordinates of k are in the reciprocal axes of the conventional cell.", "The remaining notes are on the crystal's structure and ground state.", "The gap in r²SCAN+rVV10 is typically 20 to 30% too narrow, by our tests."], "values": {"refractive_index_at_long_wavelengths": 1.6, "electronic_permittivity": 2.57, "refractive_index_at_589_nm": 1.62, "refractive_index_at_589_nm_by_polarisation": {"at 43° from c": 1.57, "at 37° from a": 1.63, "at 46° from b": 1.66}, "birefringence_at_long_wavelengths": 0.085, "birefringence_at_589_nm": 0.092, "abbe_number": 63, "onset_of_direct_absorption_at_1_per_μm_eV": 6.74, "onset_above_band_gap_eV": 0.01, "onset_of_direct_absorption_at_10_per_μm_eV": 6.75, "direct_absorption_at_589_nm_per_μm": 0, "efficiency_of_an_ideal_solar_cell_0.5_μm_thick_by_direct_absorption_percent": 0.0}, "structure": {"cell": {"a": 5.472, "b": 7.818, "c": 9.572, "alpha": 72.01, "beta": 84.53, "gamma": 91.06}, "sites": [["Ca", "1a", 0, 0, 0], ["C", "2i", 0.058, 0.5716, 0.1871], ["C", "2i", 0.2073, 0.598, 0.5902], ["C", "2i", 0.2098, 0.7804, 0.4721], ["C", "2i", 0.2825, 0.5694, 0.0859], ["C", "2i", 0.4556, 0.82, 0.3773], ["O", "2i", 0.0767, 0.2974, 0.8369], ["O", "2i", 0.2623, 0.9321, 0.8172], ["O", "2i", 0.3211, 0.0241, 0.1279], ["O", "2i", 0.3928, 0.1645, 0.3152], ["N", "2i", 0.0099, 0.4254, 0.3046], ["H", "2i", 0.0593, 0.7848, 0.4036], ["H", "2i", 0.1196, 0.3196, 0.3125], ["H", "2i", 0.1824, 0.8841, 0.5262], ["H", "2i", 0.2086, 0.4888, 0.5409], ["H", "2i", 0.2309, 0.5944, 0.9742], ["H", "2i", 0.3715, 0.5898, 0.6484], ["H", "2i", 0.371, 0.4422, 0.1211], ["H", "2i", 0.4122, 0.6797, 0.0812], ["H", "2i", 0.3961, 0.1782, 0.5545], ["H", "2i", 0.4954, 0.7239, 0.3171], ["S", "2i", 0.4772, 0.0355, 0.2413]], "relaxed_in": "r²SCAN+rVV10", "starting_structure": "a measured one from the Crystallography Open Database"}, "ground_state": {"method": "r²SCAN+rVV10", "program": "dft", "energy_above_hull_meV_per_atom": 114, "magnetic_order": "none"}, "notes_on_the_results": {"notes": ["Every transition is moved up by 1.15 eV, which makes the least direct gap 6.74 eV, as in HSE06. That is also its band gap, to within 0.02 eV.", "The transition across r²SCAN+rVV10's least direct gap, at the zone-boundary point k = (0, 0.5, 0), is allowed: its Kane energy 2|p|²/m is 1.21 eV, as a mean over polarisations.", "Some polarisation reaches 1 per μm at 6.74 eV, and at 7.15 eV all of them do, a spread of 0.40 eV. The first polarisation lies at 52° from c and the last at 45° from c, 83° apart.", "Up to 14 eV, the mean ε₂, smoothed, has peaks of 1.3 at 6.9 eV, 3.1 at 11.3 eV and 3.0 at 13.2 eV.", "The remaining notes are on the crystal's structure and ground state.", "Its volume ends 5% smaller than in the measured structure from which it began. The calculation leaves out thermal and zero-point expansion."]}, "run_times": {"this_property": ["HSE06 single point with band energies (43 atoms, 18 k-points, bands at 9 k-points): 34 s on 16 vCPUs (AMD EPYC).", "r²SCAN+rVV10 single point with independent-particle optics, 2 runs (43 atoms, 54 k-points): 24 s (1 k-point for the optics, 78 empty bands) and 4.6 min (109 empty bands) on 16 vCPUs (AMD EPYC).", "Together these used 89 vCPU-minutes."]}}